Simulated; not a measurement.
{"formula": "Hf2NiSb", "space_group": "P2_1/m", "property": "Bader charges", "method": {"name": "r²SCAN, with Bader's analysis of the density", "program": "our DFT code", "known_error": "In our tests on over 100 crystals, our DFT code's and VASP's mean charges of an element differed by 0.01 e in the median, and by about 0.3 e at most, in perchlorates, where our DFT code's match a calculation with all the electrons."}, "notes": ["A Bader charge is not an oxidation state: in a salt it's usually smaller, and in an alloy it also counts how the atoms share the space.", "Our own script averages the atoms' charges, and gives any maximum of the density on a bond between two like atoms of a non-metal or metalloid to those atoms.", "Electrons between the atoms, as in an electride, count as an atom's unless the density has a maximum there.", "The values leave out spin–orbit coupling."], "caution": "The crystal's structure or ground state is in some doubt; see the notes after the results.", "values": {"mean_charges_e": {"Hf": 1.46, "Ni": -1.56, "Sb": -1.36}, "mean_basin_volumes_Å3": {"Hf": 15.5, "Ni": 18.8, "Sb": 27.1}}, "structure": {"cell": {"a": 5.558, "b": 3.767, "c": 7.728, "beta": 108.13}, "sites": [["Hf", "2e", 0.1767, 0.25, 0.4084], ["Hf", "2e", 0.7555, 0.25, 0.9433], ["Ni", "2e", 0.1231, 0.25, 0.7955], ["Sb", "2e", 0.6184, 0.25, 0.2893]], "relaxed_in": "r²SCAN", "starting_structure": "a calculated one from the Alexandria database"}, "ground_state": {"method": "r²SCAN", "program": "our DFT code", "energy_above_hull_meV_per_atom": 32, "magnetic_order": "ferromagnetic", "kind_of_order_is_decided_in_this_method": false}, "notes_on_the_results": {"notes": ["The remaining notes are on the crystal's structure and ground state.", "The magnetic order is undecided, since the lowest states are too close to rank with confidence. DFT often gives a metal weak moments that the real one lacks, so this one's may not be real."]}, "run_times": {"this_property": ["Our DFT code, r²SCAN single point with Bader charges (8 atoms, 616 k-points, spin-polarised): 52 s on 16 vCPUs (AMD EPYC)."]}}